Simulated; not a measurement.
{"material": "amorphous Sc₀.₇Tm₀.₃O₀.₉₁N₀.₃₉ on GaN", "family": "amorphous insulators on GaN and silicon carbide", "design": {"channel": "GaN", "host": "Sc", "guest": "Tm", "share": 0.3, "nitrogen": 0.3}, "what": "one periodic stack of amorphous Sc₀.₇Tm₀.₃O₀.₉₁N₀.₃₉ and GaN(0001), with two interfaces", "formula": "Ga120Sc35Tm15H18N142O51", "method": "Quenched from the melt with the learned potential PET-MAD, and partly relaxed in r²SCAN (our DFT code) with the channel's inner planes held. The barriers use this stack's line-up, HSE06 edges for the channel, and dielectric-dependent PBE0 edges for the vibrating glass. The channel is two mirrored halves, whose backs are capped with hydrogen and face each other across a gap.", "check_against_measurements": {"summary": "Barriers for holes were compared with 18 photoemission values from three groups, mostly of simple oxides on GaN. A change of insulator within one group's values was 0.63 eV off, against 1.03 eV for predicting no change, but among the metal oxides alone it was hardly better than predicting no change. Barriers for electrons failed the same check (1.6 eV off, no better than no change), and oxynitrides, the interface's own dipole and the other properties are unchecked.", "properties": {"barrier for holes": {"bar": "missed, with an error in a change of 0.63 eV, where 0.5 was allowed and predicting no change gives 1.03", "least_change_taken_as_resolved": "0.65 eV"}}, "failed": {"barrier for electrons": "an error in a change of 1.63 eV, against a bar of 0.50 and 1.60 for predicting no change"}}, "known_limit": "Against 12 measured cases on GaN and SiC, ten of this method's conduction edges were within about 0.8 eV, as often high as low. MgO's was about 3 eV too low, and that of an oxide of Al and Ti 1.5 eV too high. So a change in the barrier for electrons between insulators was no better than predicting none. Where our DFT code holds a lanthanide's 4f shell in the core, it uses pslibrary's PAW files with an added f projector. That projector was set by agreement with VASP, so a repeat in VASP isn't wholly independent.", "caveats": ["The learned potential treated Tm as Lu. DFT has Tm with its 4f shell in the core, so the edges leave out any 4f levels.", "By our own rule, a cell is partly crystallised if its cations' strongest Bragg peak is over half a perfect crystal's. Glassy ones have 0.15 to 0.4 of it, and some lie between.", "The hybrid's gaps of these glasses can miss those of real films by about 2 eV either way. Silica's is 9.9 eV against a measured 8.9 (Afanas'ev and Stesmans, 2000), and MgO's barriers on GaN are 2.3 eV for holes and 0.1 for electrons, against a measured 1.2 and 2.8 (Supardan and colleagues, 2019)."], "quench_ps": 13.8, "partly_crystallised": false, "strongest_bragg_peak_of_the_cations": 0.269, "barriers_ev": {"electrons": 0.845, "holes": -0.164}, "r2scan_gap_at_one_k_point_ev": 1.559, "largest_force_left_ev_angstrom": 0.089, "structure_from_learned_potential": {"lattice_angstrom": [[9.567, 5.524, 0.0], [-9.567, 5.524, 0.0], [0.0, 0.0, 47.251]], "sites_fractional": [["Ga", 0.9949, 0.5041, 0.5925], ["Ga", 0.1619, 0.8347, 0.5947], ["Ga", 0.9998, 0.0017, 0.5945], ["Ga", 0.1623, 0.339, 0.5937], ["Ga", 0.329, 0.6688, 0.5949], ["Ga", 0.3323, 0.171, 0.5864], ["Ga", 0.4984, 0.5028, 0.592], ["Ga", 0.667, 0.8418, 0.5967], ["Ga", 0.5012, 0.0043, 0.5903], ["Ga", 0.6659, 0.3357, 0.596], ["Ga", 0.829, 0.6698, 0.5959], ["Ga", 0.832, 0.1723, 0.595], ["N", 0.1658, 0.671, 0.5807], ["N", 0.3289, 0.0014, 0.58], ["N", 0.165, 0.1718, 0.5805], ["N", 0.3298, 0.5029, 0.5802], ["N", 0.4972, 0.8329, 0.5806], ["N", 0.5003, 0.3363, 0.5796], ["N", 0.6638, 0.6732, 0.5807], ["N", 0.8335, 0.0051, 0.5814], ["N", 0.6675, 0.1722, 0.5795], ["N", 0.8281, 0.5033, 0.5802], ["N", 0.9998, 0.837, 0.5803], ["N", 0.9962, 0.3366, 0.58], ["Ga", 0.1669, 0.6672, 0.539], ["Ga", 0.3321, 0.9982, 0.5378], ["Ga", 0.1642, 0.1669, 0.5381], ["Ga", 0.3327, 0.5006, 0.5388], ["Ga", 0.5002, 0.8318, 0.5391], ["Ga", 0.5027, 0.3354, 0.5379], ["Ga", 0.6677, 0.6688, 0.5394], ["Ga", 0.8325, 0.0003, 0.5396], ["Ga", 0.6682, 0.1687, 0.5386], ["Ga", 0.8323, 0.5007, 0.5392], ["Ga", 0.9995, 0.8332, 0.5392], ["Ga", 0.9988, 0.3334, 0.5388], ["N", 0.0, 0.5, 0.5253], ["N", 0.1667, 0.8333, 0.5253], ["N", 0.0, 0.0, 0.5253], ["N", 0.1667, 0.3333, 0.5253], ["N", 0.3333, 0.6667, 0.5253], ["N", 0.3333, 0.1667, 0.5253], ["N", 0.5, 0.5, 0.5253], ["N", 0.6667, 0.8333, 0.5253], ["N", 0.5, 0.0, 0.5253], ["N", 0.6667, 0.3333, 0.5253], ["N", 0.8333, 0.6667, 0.5253], ["N", 0.8333, 0.1667, 0.5253], ["Ga", 0.0, 0.5, 0.4839], ["Ga", 0.1667, 0.8333, 0.4839], ["Ga", 0.0, 0.0, 0.4839], ["Ga", 0.1667, 0.3333, 0.4839], ["Ga", 0.3333, 0.6667, 0.4839], ["Ga", 0.3333, 0.1667, 0.4839], ["Ga", 0.5, 0.5, 0.4839], ["Ga", 0.6667, 0.8333, 0.4839], ["Ga", 0.5, 0.0, 0.4839], ["Ga", 0.6667, 0.3333, 0.4839], ["Ga", 0.8333, 0.6667, 0.4839], ["Ga", 0.8333, 0.1667, 0.4839], ["N", 0.1667, 0.6667, 0.4703], ["N", 0.3333, 1.0, 0.4703], ["N", 0.1667, 0.1667, 0.4703], ["N", 0.3333, 0.5, 0.4703], ["N", 0.5, 0.8333, 0.4703], ["N", 0.5, 0.3333, 0.4703], ["N", 0.6667, 0.6667, 0.4703], ["N", 0.8333, 1.0, 0.4703], ["N", 0.6667, 0.1667, 0.4703], ["N", 0.8333, 0.5, 0.4703], ["N", 0.0, 0.8333, 0.4703], ["N", 1.0, 0.3333, 0.4703], ["Ga", 0.1667, 0.6667, 0.4289], ["Ga", 0.3333, 1.0, 0.4289], ["Ga", 0.1667, 0.1667, 0.4289], ["Ga", 0.3333, 0.5, 0.4289], ["Ga", 0.5, 0.8333, 0.4289], ["Ga", 0.5, 0.3333, 0.4289], ["Ga", 0.6667, 0.6667, 0.4289], ["Ga", 0.8333, 1.0, 0.4289], ["Ga", 0.6667, 0.1667, 0.4289], ["Ga", 0.8333, 0.5, 0.4289], ["Ga", 0.0, 0.8333, 0.4289], ["Ga", 1.0, 0.3333, 0.4289], ["N", 0.0, 0.5, 0.4154], ["N", 0.1667, 0.8333, 0.4154], ["N", 0.0, 0.0, 0.4154], ["N", 0.1667, 0.3333, 0.4154], ["N", 0.3333, 0.6667, 0.4154], ["N", 0.3333, 0.1667, 0.4154], ["N", 0.5, 0.5, 0.4154], ["N", 0.6667, 0.8333, 0.4154], ["N", 0.5, 0.0, 0.4154], ["N", 0.6667, 0.3333, 0.4154], ["N", 0.8333, 0.6667, 0.4154], ["N", 0.8333, 0.1667, 0.4154], ["Ga", 0.0, 0.5, 0.3739], ["Ga", 0.1667, 0.8333, 0.3739], ["Ga", 0.0, 0.0, 0.3739], ["Ga", 0.1667, 0.3333, 0.3739], ["Ga", 0.3333, 0.6667, 0.3739], ["Ga", 0.3333, 0.1667, 0.3739], ["Ga", 0.5, 0.5, 0.3739], ["Ga", 0.6667, 0.8333, 0.3739], ["Ga", 0.5, 0.0, 0.3739], ["Ga", 0.6667, 0.3333, 0.3739], ["Ga", 0.8333, 0.6667, 0.3739], ["Ga", 0.8333, 0.1667, 0.3739], ["N", 0.1667, 0.6667, 0.3604], ["N", 0.3333, 1.0, 0.3604], ["N", 0.1667, 0.1667, 0.3604], ["N", 0.3333, 0.5, 0.3604], ["N", 0.5, 0.8333, 0.3604], ["N", 0.5, 0.3333, 0.3604], ["N", 0.6667, 0.6667, 0.3604], ["N", 0.8333, 1.0, 0.3604], ["N", 0.6667, 0.1667, 0.3604], ["N", 0.8333, 0.5, 0.3604], ["N", 0.0, 0.8333, 0.3604], ["N", 1.0, 0.3333, 0.3604], ["H", 0.3333, 1.0, 0.3388], ["H", 0.1667, 0.1667, 0.3388], ["H", 0.3333, 0.5, 0.3388], ["H", 0.5, 0.8333, 0.3388], ["H", 0.6667, 0.6667, 0.3388], ["H", 0.6667, 0.1667, 0.3388], ["H", 0.8333, 0.5, 0.3388], ["H", 0.0, 0.8333, 0.3388], ["H", 1.0, 0.3333, 0.3388], ["Ga", 0.9992, 0.5005, 0.0002], ["Ga", 0.1668, 0.8353, 0.9997], ["Ga", 0.0003, 0.0019, 0.0009], ["Ga", 0.1651, 0.3353, 0.0007], ["Ga", 0.3318, 0.6688, 0.0006], ["Ga", 0.3332, 0.167, 0.9999], ["Ga", 0.4979, 0.4999, 0.0019], ["Ga", 0.6648, 0.8342, 0.0011], ["Ga", 0.4995, 0.0018, 0.9986], ["Ga", 0.6654, 0.3317, 0.0018], ["Ga", 0.8331, 0.6658, 0.0021], ["Ga", 0.8295, 0.1655, 0.0005], ["N", 0.1654, 0.6683, 0.0135], ["N", 0.332, 0.0008, 0.0133], ["N", 0.1671, 0.1691, 0.0133], ["N", 0.3317, 0.5017, 0.0138], ["N", 0.4983, 0.8345, 0.0136], ["N", 0.4977, 0.3329, 0.0141], ["N", 0.6662, 0.6669, 0.0139], ["N", 0.8331, 0.9996, 0.0139], ["N", 0.6648, 0.1658, 0.0143], ["N", 0.8331, 0.4995, 0.0141], ["N", 0.9999, 0.8346, 0.0135], ["N", 0.9977, 0.3336, 0.0134], ["Ga", 0.1666, 0.6671, 0.0549], ["Ga", 0.3336, 0.0001, 0.0547], ["Ga", 0.1672, 0.1671, 0.055], ["Ga", 0.333, 0.5004, 0.0553], ["Ga", 0.4997, 0.8339, 0.0549], ["Ga", 0.4995, 0.3329, 0.0554], ["Ga", 0.6667, 0.6669, 0.0554], ["Ga", 0.8334, 0.0001, 0.0552], ["Ga", 0.6662, 0.1659, 0.0552], ["Ga", 0.8336, 0.4997, 0.0554], ["Ga", 0.0007, 0.8338, 0.0551], ["Ga", 0.9995, 0.3332, 0.055], ["N", 0.0, 0.5, 0.0685], ["N", 0.1667, 0.8333, 0.0685], ["N", 0.0, 0.0, 0.0685], ["N", 0.1667, 0.3333, 0.0685], ["N", 0.3333, 0.6667, 0.0685], ["N", 0.3333, 0.1667, 0.0685], ["N", 0.5, 0.5, 0.0685], ["N", 0.6667, 0.8333, 0.0685], ["N", 0.5, 0.0, 0.0685], ["N", 0.6667, 0.3333, 0.0685], ["N", 0.8333, 0.6667, 0.0685], ["N", 0.8333, 0.1667, 0.0685], ["Ga", 0.0, 0.5, 0.1099], ["Ga", 0.1667, 0.8333, 0.1099], ["Ga", 0.0, 0.0, 0.1099], ["Ga", 0.1667, 0.3333, 0.1099], ["Ga", 0.3333, 0.6667, 0.1099], ["Ga", 0.3333, 0.1667, 0.1099], ["Ga", 0.5, 0.5, 0.1099], ["Ga", 0.6667, 0.8333, 0.1099], ["Ga", 0.5, 0.0, 0.1099], ["Ga", 0.6667, 0.3333, 0.1099], ["Ga", 0.8333, 0.6667, 0.1099], ["Ga", 0.8333, 0.1667, 0.1099], ["N", 0.1667, 0.6667, 0.1235], ["N", 0.3333, 1.0, 0.1235], ["N", 0.1667, 0.1667, 0.1235], ["N", 0.3333, 0.5, 0.1235], ["N", 0.5, 0.8333, 0.1235], ["N", 0.5, 0.3333, 0.1235], ["N", 0.6667, 0.6667, 0.1235], ["N", 0.8333, 1.0, 0.1235], ["N", 0.6667, 0.1667, 0.1235], ["N", 0.8333, 0.5, 0.1235], ["N", 0.0, 0.8333, 0.1235], ["N", 1.0, 0.3333, 0.1235], ["Ga", 0.1667, 0.6667, 0.1649], ["Ga", 0.3333, 1.0, 0.1649], ["Ga", 0.1667, 0.1667, 0.1649], ["Ga", 0.3333, 0.5, 0.1649], ["Ga", 0.5, 0.8333, 0.1649], ["Ga", 0.5, 0.3333, 0.1649], ["Ga", 0.6667, 0.6667, 0.1649], ["Ga", 0.8333, 1.0, 0.1649], ["Ga", 0.6667, 0.1667, 0.1649], ["Ga", 0.8333, 0.5, 0.1649], ["Ga", 0.0, 0.8333, 0.1649], ["Ga", 1.0, 0.3333, 0.1649], ["N", 0.0, 0.5, 0.1784], ["N", 0.1667, 0.8333, 0.1784], ["N", 0.0, 0.0, 0.1784], ["N", 0.1667, 0.3333, 0.1784], ["N", 0.3333, 0.6667, 0.1784], ["N", 0.3333, 0.1667, 0.1784], ["N", 0.5, 0.5, 0.1784], ["N", 0.6667, 0.8333, 0.1784], ["N", 0.5, 0.0, 0.1784], ["N", 0.6667, 0.3333, 0.1784], ["N", 0.8333, 0.6667, 0.1784], ["N", 0.8333, 0.1667, 0.1784], ["Ga", 0.0, 0.5, 0.2199], ["Ga", 0.1667, 0.8333, 0.2199], ["Ga", 0.0, 0.0, 0.2199], ["Ga", 0.1667, 0.3333, 0.2199], ["Ga", 0.3333, 0.6667, 0.2199], ["Ga", 0.3333, 0.1667, 0.2199], ["Ga", 0.5, 0.5, 0.2199], ["Ga", 0.6667, 0.8333, 0.2199], ["Ga", 0.5, 0.0, 0.2199], ["Ga", 0.6667, 0.3333, 0.2199], ["Ga", 0.8333, 0.6667, 0.2199], ["Ga", 0.8333, 0.1667, 0.2199], ["N", 0.1667, 0.6667, 0.2334], ["N", 0.3333, 1.0, 0.2334], ["N", 0.1667, 0.1667, 0.2334], ["N", 0.3333, 0.5, 0.2334], ["N", 0.5, 0.8333, 0.2334], ["N", 0.5, 0.3333, 0.2334], ["N", 0.6667, 0.6667, 0.2334], ["N", 0.8333, 1.0, 0.2334], ["N", 0.6667, 0.1667, 0.2334], ["N", 0.8333, 0.5, 0.2334], ["N", 0.0, 0.8333, 0.2334], ["N", 1.0, 0.3333, 0.2334], ["H", 0.3333, 1.0, 0.255], ["H", 0.1667, 0.1667, 0.255], ["H", 0.3333, 0.5, 0.255], ["H", 0.5, 0.8333, 0.255], ["H", 0.6667, 0.6667, 0.255], ["H", 0.6667, 0.1667, 0.255], ["H", 0.8333, 0.5, 0.255], ["H", 0.0, 0.8333, 0.255], ["H", 1.0, 0.3333, 0.255], ["N", 0.0033, 0.5119, 0.6867], ["O", 0.323, 0.6489, 0.6356], ["Tm", 0.0485, 0.5136, 0.8322], ["N", 0.5795, 0.3873, 0.8516], ["O", 0.6625, 0.1627, 0.9116], ["O", 0.5226, 0.5577, 0.7406], ["Sc", 0.3467, 0.8826, 0.7158], ["O", 0.1562, 0.6722, 0.91], ["O", 0.8199, 0.5128, 0.9086], ["O", 0.0075, 0.0032, 0.9608], ["Sc", 0.6611, 0.0038, 0.9361], ["N", 0.2163, 0.4946, 0.8528], ["Sc", 0.6735, 0.8307, 0.8823], ["O", 0.9697, 0.0676, 0.69], ["O", 0.2899, 0.6768, 0.7306], ["Sc", 0.5036, 0.662, 0.6487], ["Sc", 0.8259, 0.3527, 0.655], ["O", 0.1757, 0.8404, 0.6348], ["Sc", 0.1837, 0.8629, 0.811], ["Sc", 0.1759, 0.3433, 0.8817], ["Sc", 0.1393, 0.8189, 0.8849], ["Tm", 0.968, 0.2658, 0.7046], ["O", 0.2487, 0.2388, 0.8566], ["O", 0.8242, 0.8066, 0.7484], ["Tm", 0.8288, 0.3311, 0.8926], ["N", 0.6579, 0.3342, 0.6357], ["O", 0.9968, 0.5114, 0.632], ["N", 0.1297, 0.7758, 0.7705], ["Tm", 0.8602, 0.3964, 0.7689], ["Sc", 0.4911, 0.0847, 0.7893], ["O", 0.6574, 0.6601, 0.916], ["Tm", 0.2236, 0.003, 0.7551], ["N", 0.4244, 0.6556, 0.792], ["N", 0.3065, 0.9952, 0.9036], ["O", 0.9806, 0.1714, 0.8013], ["N", 0.7118, 0.8933, 0.7962], ["Sc", 0.6578, 0.4889, 0.941], ["O", 0.3258, 0.6627, 0.9605], ["Sc", 0.6735, 0.5372, 0.8816], ["Sc", 0.346, 0.0023, 0.6526], ["N", 0.5063, 0.3448, 0.9129], ["O", 0.1424, 0.3379, 0.6327], ["N", 0.5012, 0.0079, 0.9592], ["Sc", 0.794, 0.8147, 0.828], ["O", 0.8166, 0.1843, 0.6344], ["Sc", 0.6433, 0.0304, 0.6552], ["O", 0.6077, 0.0614, 0.8212], ["N", 0.4406, 0.0504, 0.7435], ["N", 0.3023, 0.0711, 0.8002], ["Sc", 0.9912, 0.6544, 0.9377], ["Sc", 0.803, 0.1203, 0.8278], ["O", 0.6604, 0.8261, 0.9617], ["Sc", 0.368, 0.5419, 0.7144], ["Tm", 0.1646, 0.1403, 0.817], ["Sc", 0.2723, 0.6884, 0.7749], ["Tm", 0.695, 0.5766, 0.7153], ["O", 0.8812, 0.5269, 0.8066], ["Sc", 0.5176, 0.1782, 0.937], ["N", 0.6626, 0.8593, 0.6384], ["Sc", 0.901, 0.9823, 0.776], ["O", 0.594, 0.3664, 0.6969], ["N", 0.3181, 0.4987, 0.9109], ["Sc", 0.1612, 0.4992, 0.937], ["Tm", 0.9984, 0.6895, 0.6582], ["O", 0.16, 0.8342, 0.9598], ["Sc", 0.0516, 0.6435, 0.7228], ["Sc", 0.6717, 0.4326, 0.8135], ["Sc", 0.8436, 0.8613, 0.6531], ["Tm", 0.3855, 0.5093, 0.8259], ["Sc", 0.6061, 0.6994, 0.7726], ["N", 0.8396, 0.6975, 0.6345], ["O", 0.8565, 0.7544, 0.6898], ["O", 0.945, 0.2804, 0.7476], ["Tm", 0.8351, 0.83, 0.9378], ["O", 0.4873, 0.4921, 0.6312], ["O", 0.8179, 0.9842, 0.9141], ["N", 0.195, 0.3875, 0.6919], ["N", 0.4721, 0.001, 0.6843], ["Tm", 0.9057, 0.6991, 0.7774], ["O", 0.1301, 0.7333, 0.8471], ["Sc", 0.1538, 0.4958, 0.6569], ["O", 0.3323, 0.1682, 0.9598], ["O", 0.756, 0.2013, 0.6892], ["Tm", 0.411, 0.216, 0.8753], ["O", 0.0743, 0.0736, 0.7489], ["O", 0.8344, 0.6571, 0.9619], ["O", 0.3347, 0.1801, 0.6544], ["O", 0.363, 0.8579, 0.802], ["O", 0.2674, 0.3355, 0.7961], ["O", 0.653, 0.3345, 0.9629], ["O", 0.1642, 0.3415, 0.9609], ["O", 0.7923, 0.977, 0.853], ["Tm", 0.1478, 0.1922, 0.6604], ["Tm", 0.9879, 0.166, 0.9364], ["Sc", 0.4929, 0.6647, 0.9371], ["O", 0.6898, 0.6201, 0.8009], ["Sc", 0.3389, 0.3407, 0.9356], ["N", 0.503, 0.8175, 0.9105], ["O", 0.0128, 0.5154, 0.9608], ["O", 0.0952, 0.4869, 0.7877], ["O", 0.7797, 0.7269, 0.8657], ["N", 0.1422, 0.8623, 0.7109], ["Sc", 0.5238, 0.3657, 0.6564], ["Sc", 0.3514, 0.6597, 0.8799], ["Sc", 0.525, 0.8411, 0.8181], ["O", 0.8818, 0.3165, 0.8496], ["O", 0.5237, 0.6148, 0.6872], ["O", 0.4949, 0.0099, 0.6288], ["O", 0.0142, 0.018, 0.6336], ["N", 0.5132, 0.7122, 0.8527], ["N", 0.9872, 0.9018, 0.8067], ["Sc", 0.1081, 0.319, 0.7745], ["O", 0.4952, 0.4981, 0.9621], ["N", 0.8555, 0.5489, 0.7421], ["Tm", 0.3411, 0.8451, 0.9344], ["O", 0.0096, 0.8288, 0.9144], ["Sc", 0.1752, 0.0129, 0.9343], ["Sc", 0.9763, 0.9184, 0.7148], ["Sc", 0.5759, 0.1773, 0.709], ["O", 0.0141, 0.3374, 0.9088], ["O", 0.1729, 0.1834, 0.9142], ["O", 0.8238, 0.1457, 0.962], ["O", 0.6542, 0.2877, 0.7852]]}, "structure_after_r2scan": {"lattice_angstrom": [[9.567, 5.524, 0.0], [-9.567, 5.524, 0.0], [0.0, 0.0, 47.251]], "sites_fractional": [["Ga", 0.9994, 0.5035, 0.5927], ["Ga", 0.1658, 0.8344, 0.5942], ["Ga", 0.0035, 0.0018, 0.5934], ["Ga", 0.1652, 0.3366, 0.5929], ["Ga", 0.3332, 0.6681, 0.5946], ["Ga", 0.3369, 0.1716, 0.5944], ["Ga", 0.5028, 0.5018, 0.5923], ["Ga", 0.6718, 0.8413, 0.5963], ["Ga", 0.5045, 0.0029, 0.5896], ["Ga", 0.6718, 0.3361, 0.5951], ["Ga", 0.8346, 0.6705, 0.5958], ["Ga", 0.8356, 0.171, 0.5942], ["N", 0.1696, 0.6702, 0.5805], ["N", 0.333, 0.0037, 0.5808], ["N", 0.1715, 0.1713, 0.5809], ["N", 0.3339, 0.5022, 0.5803], ["N", 0.501, 0.8317, 0.5802], ["N", 0.502, 0.3337, 0.5805], ["N", 0.6679, 0.6723, 0.5807], ["N", 0.8369, 0.0047, 0.5807], ["N", 0.6711, 0.171, 0.5791], ["N", 0.8339, 0.5041, 0.5799], ["N", 0.0036, 0.8367, 0.5798], ["N", 0.9999, 0.3364, 0.5797], ["Ga", 0.1673, 0.6673, 0.539], ["Ga", 0.3321, 0.0004, 0.5389], ["Ga", 0.1674, 0.1671, 0.5391], ["Ga", 0.3334, 0.5005, 0.539], ["Ga", 0.5005, 0.8317, 0.539], ["Ga", 0.5006, 0.3331, 0.539], ["Ga", 0.6679, 0.6684, 0.5395], ["Ga", 0.8332, 0.0003, 0.5394], ["Ga", 0.6685, 0.1687, 0.5385], ["Ga", 0.833, 0.5009, 0.5392], ["Ga", 1.0, 0.8331, 0.5391], ["Ga", 0.9993, 0.3334, 0.5387], ["N", 0.0, 0.5, 0.5253], ["N", 0.1667, 0.8333, 0.5253], ["N", 0.0, 0.0, 0.5253], ["N", 0.1667, 0.3333, 0.5253], ["N", 0.3333, 0.6667, 0.5253], ["N", 0.3333, 0.1667, 0.5253], ["N", 0.5, 0.5, 0.5253], ["N", 0.6667, 0.8333, 0.5253], ["N", 0.5, 0.0, 0.5253], ["N", 0.6667, 0.3333, 0.5253], ["N", 0.8333, 0.6667, 0.5253], ["N", 0.8333, 0.1667, 0.5253], ["Ga", 0.0, 0.5, 0.4839], ["Ga", 0.1667, 0.8333, 0.4839], ["Ga", 0.0, 0.0, 0.4839], ["Ga", 0.1667, 0.3333, 0.4839], ["Ga", 0.3333, 0.6667, 0.4839], ["Ga", 0.3333, 0.1667, 0.4839], ["Ga", 0.5, 0.5, 0.4839], ["Ga", 0.6667, 0.8333, 0.4839], ["Ga", 0.5, 0.0, 0.4839], ["Ga", 0.6667, 0.3333, 0.4839], ["Ga", 0.8333, 0.6667, 0.4839], ["Ga", 0.8333, 0.1667, 0.4839], ["N", 0.1667, 0.6667, 0.4703], ["N", 0.3333, 1.0, 0.4703], ["N", 0.1667, 0.1667, 0.4703], ["N", 0.3333, 0.5, 0.4703], ["N", 0.5, 0.8333, 0.4703], ["N", 0.5, 0.3333, 0.4703], ["N", 0.6667, 0.6667, 0.4703], ["N", 0.8333, 1.0, 0.4703], ["N", 0.6667, 0.1667, 0.4703], ["N", 0.8333, 0.5, 0.4703], ["N", 0.0, 0.8333, 0.4703], ["N", 1.0, 0.3333, 0.4703], ["Ga", 0.1667, 0.6667, 0.4289], ["Ga", 0.3333, 1.0, 0.4289], ["Ga", 0.1667, 0.1667, 0.4289], ["Ga", 0.3333, 0.5, 0.4289], ["Ga", 0.5, 0.8333, 0.4289], ["Ga", 0.5, 0.3333, 0.4289], ["Ga", 0.6667, 0.6667, 0.4289], ["Ga", 0.8333, 1.0, 0.4289], ["Ga", 0.6667, 0.1667, 0.4289], ["Ga", 0.8333, 0.5, 0.4289], ["Ga", 0.0, 0.8333, 0.4289], ["Ga", 1.0, 0.3333, 0.4289], ["N", 0.0, 0.5, 0.4154], ["N", 0.1667, 0.8333, 0.4154], ["N", 0.0, 0.0, 0.4154], ["N", 0.1667, 0.3333, 0.4154], ["N", 0.3333, 0.6667, 0.4154], ["N", 0.3333, 0.1667, 0.4154], ["N", 0.5, 0.5, 0.4154], ["N", 0.6667, 0.8333, 0.4154], ["N", 0.5, 0.0, 0.4154], ["N", 0.6667, 0.3333, 0.4154], ["N", 0.8333, 0.6667, 0.4154], ["N", 0.8333, 0.1667, 0.4154], ["Ga", 0.0, 0.5, 0.3739], ["Ga", 0.1667, 0.8333, 0.3739], ["Ga", 0.0, 0.0, 0.3739], ["Ga", 0.1667, 0.3333, 0.3739], ["Ga", 0.3333, 0.6667, 0.3739], ["Ga", 0.3333, 0.1667, 0.3739], ["Ga", 0.5, 0.5, 0.3739], ["Ga", 0.6667, 0.8333, 0.3739], ["Ga", 0.5, 0.0, 0.3739], ["Ga", 0.6667, 0.3333, 0.3739], ["Ga", 0.8333, 0.6667, 0.3739], ["Ga", 0.8333, 0.1667, 0.3739], ["N", 0.1667, 0.6667, 0.3604], ["N", 0.3333, 1.0, 0.3604], ["N", 0.1667, 0.1667, 0.3604], ["N", 0.3333, 0.5, 0.3604], ["N", 0.5, 0.8333, 0.3604], ["N", 0.5, 0.3333, 0.3604], ["N", 0.6667, 0.6667, 0.3604], ["N", 0.8333, 1.0, 0.3604], ["N", 0.6667, 0.1667, 0.3604], ["N", 0.8333, 0.5, 0.3604], ["N", 0.0, 0.8333, 0.3604], ["N", 1.0, 0.3333, 0.3604], ["H", 0.3333, 1.0, 0.3388], ["H", 0.1667, 0.1667, 0.3388], ["H", 0.3333, 0.5, 0.3388], ["H", 0.5, 0.8333, 0.3388], ["H", 0.6667, 0.6667, 0.3388], ["H", 0.6667, 0.1667, 0.3388], ["H", 0.8333, 0.5, 0.3388], ["H", 0.0, 0.8333, 0.3388], ["H", 1.0, 0.3333, 0.3388], ["Ga", 0.9999, 0.4965, 0.9999], ["Ga", 0.1671, 0.8316, 0.9992], ["Ga", 0.0007, 0.9988, 0.0003], ["Ga", 0.1647, 0.3317, 0.9997], ["Ga", 0.3315, 0.6644, 0.9995], ["Ga", 0.3329, 0.163, 0.9996], ["Ga", 0.4974, 0.496, 0.0015], ["Ga", 0.664, 0.8303, 0.0005], ["Ga", 0.4993, 0.9973, 0.9983], ["Ga", 0.666, 0.3283, 0.0023], ["Ga", 0.8334, 0.6621, 0.0022], ["Ga", 0.8287, 0.1612, 0.9995], ["N", 0.1661, 0.6651, 0.0133], ["N", 0.3321, 0.9975, 0.0133], ["N", 0.1672, 0.166, 0.013], ["N", 0.3311, 0.498, 0.0134], ["N", 0.4976, 0.8298, 0.0134], ["N", 0.4975, 0.3296, 0.0141], ["N", 0.6658, 0.6632, 0.0138], ["N", 0.8329, 0.9959, 0.0136], ["N", 0.6651, 0.1619, 0.0142], ["N", 0.8342, 0.4963, 0.0142], ["N", 0.0004, 0.8316, 0.0134], ["N", 0.9973, 0.329, 0.0131], ["Ga", 0.1669, 0.6669, 0.0546], ["Ga", 0.3336, 0.9997, 0.0545], ["Ga", 0.1671, 0.1669, 0.0547], ["Ga", 0.3327, 0.5, 0.0549], ["Ga", 0.4994, 0.8332, 0.0546], ["Ga", 0.4991, 0.3324, 0.0552], ["Ga", 0.6665, 0.6666, 0.0552], ["Ga", 0.8333, 0.9997, 0.0548], ["Ga", 0.6663, 0.1652, 0.055], ["Ga", 0.8339, 0.4994, 0.0554], ["Ga", 0.0009, 0.8337, 0.0549], ["Ga", 0.9994, 0.3326, 0.0546], ["N", 0.0, 0.5, 0.0685], ["N", 0.1667, 0.8333, 0.0685], ["N", 0.0, 0.0, 0.0685], ["N", 0.1667, 0.3333, 0.0685], ["N", 0.3333, 0.6667, 0.0685], ["N", 0.3333, 0.1667, 0.0685], ["N", 0.5, 0.5, 0.0685], ["N", 0.6667, 0.8333, 0.0685], ["N", 0.5, 0.0, 0.0685], ["N", 0.6667, 0.3333, 0.0685], ["N", 0.8333, 0.6667, 0.0685], ["N", 0.8333, 0.1667, 0.0685], ["Ga", 0.0, 0.5, 0.1099], ["Ga", 0.1667, 0.8333, 0.1099], ["Ga", 0.0, 0.0, 0.1099], ["Ga", 0.1667, 0.3333, 0.1099], ["Ga", 0.3333, 0.6667, 0.1099], ["Ga", 0.3333, 0.1667, 0.1099], ["Ga", 0.5, 0.5, 0.1099], ["Ga", 0.6667, 0.8333, 0.1099], ["Ga", 0.5, 0.0, 0.1099], ["Ga", 0.6667, 0.3333, 0.1099], ["Ga", 0.8333, 0.6667, 0.1099], ["Ga", 0.8333, 0.1667, 0.1099], ["N", 0.1667, 0.6667, 0.1235], ["N", 0.3333, 1.0, 0.1235], ["N", 0.1667, 0.1667, 0.1235], ["N", 0.3333, 0.5, 0.1235], ["N", 0.5, 0.8333, 0.1235], ["N", 0.5, 0.3333, 0.1235], ["N", 0.6667, 0.6667, 0.1235], ["N", 0.8333, 1.0, 0.1235], ["N", 0.6667, 0.1667, 0.1235], ["N", 0.8333, 0.5, 0.1235], ["N", 0.0, 0.8333, 0.1235], ["N", 1.0, 0.3333, 0.1235], ["Ga", 0.1667, 0.6667, 0.1649], ["Ga", 0.3333, 1.0, 0.1649], ["Ga", 0.1667, 0.1667, 0.1649], ["Ga", 0.3333, 0.5, 0.1649], ["Ga", 0.5, 0.8333, 0.1649], ["Ga", 0.5, 0.3333, 0.1649], ["Ga", 0.6667, 0.6667, 0.1649], ["Ga", 0.8333, 1.0, 0.1649], ["Ga", 0.6667, 0.1667, 0.1649], ["Ga", 0.8333, 0.5, 0.1649], ["Ga", 0.0, 0.8333, 0.1649], ["Ga", 1.0, 0.3333, 0.1649], ["N", 0.0, 0.5, 0.1784], ["N", 0.1667, 0.8333, 0.1784], ["N", 0.0, 0.0, 0.1784], ["N", 0.1667, 0.3333, 0.1784], ["N", 0.3333, 0.6667, 0.1784], ["N", 0.3333, 0.1667, 0.1784], ["N", 0.5, 0.5, 0.1784], ["N", 0.6667, 0.8333, 0.1784], ["N", 0.5, 0.0, 0.1784], ["N", 0.6667, 0.3333, 0.1784], ["N", 0.8333, 0.6667, 0.1784], ["N", 0.8333, 0.1667, 0.1784], ["Ga", 0.0, 0.5, 0.2199], ["Ga", 0.1667, 0.8333, 0.2199], ["Ga", 0.0, 0.0, 0.2199], ["Ga", 0.1667, 0.3333, 0.2199], ["Ga", 0.3333, 0.6667, 0.2199], ["Ga", 0.3333, 0.1667, 0.2199], ["Ga", 0.5, 0.5, 0.2199], ["Ga", 0.6667, 0.8333, 0.2199], ["Ga", 0.5, 0.0, 0.2199], ["Ga", 0.6667, 0.3333, 0.2199], ["Ga", 0.8333, 0.6667, 0.2199], ["Ga", 0.8333, 0.1667, 0.2199], ["N", 0.1667, 0.6667, 0.2334], ["N", 0.3333, 1.0, 0.2334], ["N", 0.1667, 0.1667, 0.2334], ["N", 0.3333, 0.5, 0.2334], ["N", 0.5, 0.8333, 0.2334], ["N", 0.5, 0.3333, 0.2334], ["N", 0.6667, 0.6667, 0.2334], ["N", 0.8333, 1.0, 0.2334], ["N", 0.6667, 0.1667, 0.2334], ["N", 0.8333, 0.5, 0.2334], ["N", 0.0, 0.8333, 0.2334], ["N", 1.0, 0.3333, 0.2334], ["H", 0.3333, 1.0, 0.255], ["H", 0.1667, 0.1667, 0.255], ["H", 0.3333, 0.5, 0.255], ["H", 0.5, 0.8333, 0.255], ["H", 0.6667, 0.6667, 0.255], ["H", 0.6667, 0.1667, 0.255], ["H", 0.8333, 0.5, 0.255], ["H", 0.0, 0.8333, 0.255], ["H", 1.0, 0.3333, 0.255], ["N", 0.0167, 0.4946, 0.6867], ["O", 0.3307, 0.6481, 0.6349], ["Tm", 0.0602, 0.4927, 0.8315], ["N", 0.6469, 0.3552, 0.8584], ["O", 0.6509, 0.1497, 0.9101], ["O", 0.5402, 0.5402, 0.7387], ["Sc", 0.3643, 0.8744, 0.7148], ["O", 0.1511, 0.6609, 0.9103], ["O", 0.822, 0.5041, 0.9104], ["O", 0.0079, 0.9984, 0.9604], ["Sc", 0.6597, 0.9945, 0.9346], ["N", 0.2303, 0.4794, 0.8517], ["Sc", 0.6841, 0.8154, 0.8819], ["O", 0.9867, 0.0553, 0.6885], ["O", 0.2961, 0.6619, 0.7297], ["Sc", 0.5119, 0.6646, 0.6487], ["Sc", 0.8383, 0.3476, 0.6551], ["O", 0.182, 0.8368, 0.6342], ["Sc", 0.1984, 0.8427, 0.8113], ["Sc", 0.184, 0.3312, 0.8813], ["Sc", 0.1324, 0.8024, 0.8844], ["Tm", 0.9833, 0.2583, 0.7034], ["O", 0.2895, 0.2465, 0.8556], ["O", 0.8416, 0.7834, 0.7476], ["Tm", 0.809, 0.3168, 0.8879], ["N", 0.6749, 0.3363, 0.6347], ["O", 0.0063, 0.5084, 0.6321], ["N", 0.1436, 0.7561, 0.77], ["Tm", 0.874, 0.3731, 0.7689], ["Sc", 0.5059, 0.0639, 0.7894], ["O", 0.6602, 0.6511, 0.9156], ["Tm", 0.2369, 0.9861, 0.7553], ["N", 0.4357, 0.632, 0.7905], ["N", 0.3, 0.9794, 0.9023], ["O", 0.9929, 0.147, 0.8008], ["N", 0.7246, 0.8633, 0.7954], ["Sc", 0.6583, 0.4817, 0.9416], ["O", 0.3254, 0.6542, 0.9595], ["Sc", 0.6849, 0.5252, 0.8831], ["Sc", 0.3561, 0.9954, 0.6503], ["N", 0.5081, 0.3356, 0.9132], ["O", 0.1459, 0.3313, 0.6319], ["N", 0.5006, 0.9973, 0.9589], ["Sc", 0.8071, 0.7913, 0.8285], ["O", 0.8245, 0.1812, 0.6335], ["Sc", 0.6556, 0.0289, 0.6549], ["O", 0.624, 0.0361, 0.8199], ["N", 0.4572, 0.0388, 0.7428], ["N", 0.3193, 0.0531, 0.8014], ["Sc", 0.9894, 0.644, 0.9379], ["Sc", 0.8198, 0.1003, 0.8274], ["O", 0.6585, 0.818, 0.9613], ["Sc", 0.3823, 0.5341, 0.7146], ["Tm", 0.1823, 0.1242, 0.8182], ["Sc", 0.2824, 0.6673, 0.7742], ["Tm", 0.7194, 0.5667, 0.7157], ["O", 0.8969, 0.5067, 0.806], ["Sc", 0.5203, 0.1719, 0.9388], ["N", 0.6748, 0.8588, 0.6377], ["Sc", 0.9149, 0.9582, 0.7763], ["O", 0.601, 0.3579, 0.6946], ["N", 0.3206, 0.4893, 0.9101], ["Sc", 0.1568, 0.4892, 0.9349], ["Tm", 0.0081, 0.684, 0.6585], ["O", 0.1613, 0.8277, 0.9596], ["Sc", 0.0706, 0.6294, 0.7228], ["Sc", 0.6954, 0.4077, 0.8166], ["Sc", 0.8543, 0.8584, 0.6536], ["Tm", 0.3935, 0.485, 0.825], ["Sc", 0.6171, 0.6682, 0.7731], ["N", 0.8517, 0.696, 0.6344], ["O", 0.8742, 0.7438, 0.6893], ["O", 0.9591, 0.2606, 0.7463], ["Tm", 0.8357, 0.8227, 0.9383], ["O", 0.4995, 0.4939, 0.6318], ["O", 0.8176, 0.9752, 0.9136], ["N", 0.2153, 0.3779, 0.6897], ["N", 0.4816, 0.0051, 0.6832], ["Tm", 0.9196, 0.6767, 0.7776], ["O", 0.1426, 0.7145, 0.8474], ["Sc", 0.1671, 0.4902, 0.6569], ["O", 0.3319, 0.1597, 0.9596], ["O", 0.7678, 0.1927, 0.6886], ["Tm", 0.4336, 0.1966, 0.8764], ["O", 0.0881, 0.0589, 0.7488], ["O", 0.8337, 0.6501, 0.9624], ["O", 0.344, 0.175, 0.639], ["O", 0.3769, 0.8375, 0.8011], ["O", 0.2788, 0.3111, 0.7949], ["O", 0.6546, 0.3281, 0.9636], ["O", 0.1624, 0.3333, 0.96], ["O", 0.8089, 0.9556, 0.8523], ["Tm", 0.1598, 0.1865, 0.6579], ["Tm", 0.9861, 0.161, 0.9348], ["Sc", 0.4924, 0.6554, 0.9364], ["O", 0.6934, 0.586, 0.8033], ["Sc", 0.3381, 0.331, 0.9354], ["N", 0.5046, 0.8065, 0.9089], ["O", 0.0145, 0.5071, 0.9609], ["O", 0.1081, 0.4636, 0.7869], ["O", 0.7977, 0.7101, 0.8665], ["N", 0.1593, 0.852, 0.7106], ["Sc", 0.535, 0.3589, 0.654], ["Sc", 0.3615, 0.6486, 0.878], ["Sc", 0.5393, 0.8187, 0.8167], ["O", 0.8971, 0.2935, 0.8477], ["O", 0.5298, 0.6448, 0.6884], ["O", 0.5063, 0.0036, 0.6281], ["O", 0.0173, 0.0134, 0.6323], ["N", 0.5277, 0.692, 0.8521], ["N", 0.0019, 0.8797, 0.8066], ["Sc", 0.1185, 0.2916, 0.7735], ["O", 0.4937, 0.4897, 0.9618], ["N", 0.8704, 0.5274, 0.7413], ["Tm", 0.3394, 0.8336, 0.9333], ["O", 0.008, 0.819, 0.9147], ["Sc", 0.1739, 0.0029, 0.9335], ["Sc", 0.9933, 0.9073, 0.7145], ["Sc", 0.5909, 0.1744, 0.7089], ["O", 0.0152, 0.3303, 0.9067], ["O", 0.1719, 0.1735, 0.9134], ["O", 0.8213, 0.1375, 0.9612], ["O", 0.6686, 0.268, 0.7866]]}, "definitions": "The barrier for holes is the channel's valence edge less the insulator's, and that for electrons is the insulator's conduction edge less the channel's. By our own rule, the glass's valence edge passes over one filled level for every 20 anions, which in oxides usually puts it 0.2 to 0.7 eV under the highest, and with nitrogen can put it further. Its conduction edge passes over up to as many empty levels that are spread over fewer than ten atoms.", "run_times": ["r²SCAN and HSE06 on the channel's crystal in our DFT code (4 atoms): 11 s on 16 vCPUs (Intel Xeon).", "melt, quench and vibrations of the glass with PET-MAD, 6 runs (106 atoms): 1,548 to 1,839 s each on 4 vCPUs (AMD EPYC).", "r²SCAN relaxation of the glass in our DFT code, 6 runs (106 atoms): 360 to 896 s each on 16 vCPUs (Intel Xeon).", "levels of the glass in our DFT code, once with HSE06 and twice with dielectric-dependent PBE0, 6 runs (106 atoms): 479 to 901 s each on 16 vCPUs (Intel Xeon).", "melt and quench of the insulator on the channel with PET-MAD, 10 runs (291 atoms): 1,025 to 1,827 s each on 16 vCPUs (AMD EPYC).", "r²SCAN relaxation of the stack in our DFT code, 10 runs (381 atoms): 615 to 1,310 s each on 16 vCPUs (Intel Xeon)."]}